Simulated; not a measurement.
{"formula": "SiC", "crystal": "3C-SiC", "space_group": "F-43m", "property": "how much a point defect lowers the lattice thermal conductivity", "of": {"defect": "Mn on Si's site", "site": "4a (0, 0, 0)", "charge": 0, "unpaired_electrons": 3, "guest's_distance_from_that_site_in_r²SCAN_Å": 0.02, "masses_amu": {"Mn": 54.9, "Si": 28.1}, "1e20_per_cm3_as_percent_of_the_atoms": 0.1}, "series": ["Defects on Si's site in 3C-SiC, at a charge of 0, as scatterers of heat", "Mn on Si's site in 3C-SiC, at each charge, as a scatterer of heat", "Mn on Si's site in different crystals, at a charge of 0, as a scatterer of heat"], "method": {"programs": "VASP 6.6.1 for the forces, phono3py 4.13 for three-phonon scattering and the Boltzmann equation, FourPhonon 1.3 for four-phonon scattering, and our own scripts for the sum over the three lowest branches, isotope scattering (by Tamura's formula), relaxations, force constants and T-matrix", "steps": ["The defect's spin and starting structure were taken from a separate search of ours in VASP, among several structures. By that search's energies in r²SCAN, set against HSE06's band edges, this is its stable charge for Fermi levels from 1.54 to 2 eV above the valence-band top, in a gap of 2.23 eV.", "It was relaxed in r²SCAN in supercells of 64 and 216 sites, and from r²SCAN's structure in HSE06 and in PBEsol in 64, each at that method's own lattice constants, with its spin held. Since one k-point can distort a defect in the small supercell, r²SCAN relaxed it there with 4 symmetric ones, and the force that one alone then leaves was taken out of the other two methods' relaxations. Its distances and stretching constants are given for the large supercell in r²SCAN, and for the small one in the other two. ", "In each of those, force constants were calculated for the guest and its first neighbours, and for any far-moved or spin-bearing atoms and their neighbours, by moves of ±0.02 Å, with symmetry used for equivalent atoms. In r²SCAN's small supercell that was done for the nearest 17 atoms, out to about the second neighbours, and every method takes the outer ones' part from there. HSE06 and PBEsol take the change from the small supercell to the large one from r²SCAN. Further out, to about 8 Å, the change in the force constants comes from the defect's strain and the pure crystal's third-order constants.", "Each phonon's rate of scattering is the T-matrix's, which holds to all orders for one defect in an endless crystal (after Mingo and others, 2010). It's averaged over the defect's orientations, multiplied by the concentration, and added to the phonon's other rates. A rate that is given for a frequency is a weighted mean over the phonons within about 12% of it, each scaled to it as the fourth power (or within about 20% and as the square, for the pure crystal's). So near a sharp resonance it can be far from the rate at that very frequency. Mass and bonds interfere, so their separate parts don't add up to the whole. A resonance here is a frequency at which one scattering channel's phase shift rises through an odd multiple of π/2, where that channel scatters as strongly as it can. It may be sharp or very broad, and is counted only if the shift goes on by at least 0.1π before it falls back. The shifts are found with the crystal's spectrum smoothed over about 0.2% of its highest frequency, so a resonance that needs a sharper feature of that spectrum, such as a flat band's edge, isn't counted. In 200 tests on coarser grids of frequencies and wavevectors, 96% gave the same result within 3%. In the others the lowest resonance moved by up to 60%, or was found on only one grid.", "The pure crystal was relaxed in each method, at 0 K and with no thermal expansion. HSE06's was relaxed in r²SCAN with the hybrid's change in the forces and stress added, as found in a supercell of 64 atoms.", "Its harmonic force constants come from moving each atom by ±0.02 Å, in r²SCAN in a supercell of 216 atoms. HSE06's and PBEsol's are those, plus the method's own difference from r²SCAN in 64 atoms. Each supercell has one k-point, away from Γ, and a cutoff of 420 eV. The dipoles' long-range part has VASP's Born charges in PBEsol, and the electronic permittivity in r²SCAN from our DFT code. It's multiplied by 1.02 in HSE06 and 0.92 in PBEsol, as fitted to their distant force constants.", "Its third- and fourth-order constants were fitted to the forces in small, randomly shaken supercells, in r²SCAN and in PBEsol. HSE06 has no fit of its own. It takes r²SCAN's, with the third order multiplied by 1.02, the ratio of the two methods' cubic forces in one shaken supercell.", "The conductivity is the lattice's alone, with three-phonon, four-phonon and natural isotope scattering, and is a mean over directions unless one is named. Relaxation times were summed over a mesh of 29,791 wavevectors, except in the three lowest branches, which our own script summed over 6,000 distinct ones that crowd towards Γ. There the three- and four-phonon rates are interpolated, with the three-phonon ones near Γ calculated on meshes two and four times as fine. For longer waves than were calculated, both are taken to fall as the square of the frequency. What the full solution of the Boltzmann equation adds to the relaxation times' result was taken from a mesh of 9,261 wavevectors, and the tunnelling between branches was added."], "known_error": "This method missed our pass mark against measurements at 300 K. For 11 impurities that give few free carriers, r²SCAN's added thermal resistivity is typically off by a factor of 1.6, either way, where the mark was 1.5. The worst three are off by 2.5 to 3, and the conductivity itself typically by 22%. Of 21 pairs of their samples that differ clearly, 15 are in the right order. A twelfth impurity gave no result. The change in the force constants is cut off beyond the nearest atoms, in every method alike. Against r²SCAN's own forces for a frozen sound wave, on ten dopants, that put the bonds' part of the scattering off by about 10% in the middle of the acoustic band, and by a typical factor of 1.5 (2.7 at worst) at the lowest frequencies tested, either way. Against published calculations of 12 defects, r²SCAN's added resistivity is within 40% for nine. For three shallow dopants it's about two to four times smaller than theirs, which we haven't explained."}, "results": {"r²SCAN": {"mean_conductivity_at_300_K_W_per_m_K": {"pure": 477, "1e17 per cm³": 434, "1e18 per cm³": 364, "1e19 per cm³": 227, "1e20 per cm³": 76.8, "1e21 per cm³": 13.2}, "defects_per_cm3_that_lower_it_by": {"a tenth": 1.2e+17, "half": 8.5e+18}, "with_1e20_defects_per_cm3": {"fall_at_300_K_percent": 84, "added_thermal_resistivity_at_300_K_m_K_per_kW": 11, "conductivity_at_300_K_with_part_of_the_scattering_W_per_m_K": {"the change of mass alone": 301, "the change of the bonds alone": 93.2}, "other_conductivities_W_per_m_K": {"at 200 K": {"pure": 921, "with_defects": 74.3}, "at 400 K": {"pure": 317, "with_defects": 71.3}, "at 600 K": {"pure": 190, "with_defects": 59.1}, "with boundaries that limit free paths to 20 nm, at 300 K": {"pure": 37.9, "with_defects": 27.4}, "with boundaries that limit free paths to 100 nm, at 300 K": {"pure": 115, "with_defects": 53.1}, "with boundaries that limit free paths to 1000 nm, at 300 K": {"pure": 282, "with_defects": 70.6}}, "below_which_half_of_the_heat_is_carried_by_relaxation_times_at_300_K": {"frequency_THz": {"pure": 5.7}, "free_path_nm": {"pure": 470}}, "mean_scattering_rates_of_phonons_at_300_K_per_ns": {"2 THz": {"by_their_mass_alone": 0.065, "in_the_pure_crystal": 1.9}, "3 THz": {"by_their_mass_alone": 0.39, "in_the_pure_crystal": 9.2}, "4 THz": {"by_their_mass_alone": 1.6, "in_the_pure_crystal": 8.1}, "6 THz": {"by_their_mass_alone": 19, "in_the_pure_crystal": 25}, "8 THz": {"by_their_mass_alone": 95, "in_the_pure_crystal": 28}, "12 THz": {"by_their_mass_alone": 40, "in_the_pure_crystal": 100}}}, "lowest_resonance": {"frequency_THz": 1.3}, "the_guest's_neighbours": [{"to": "3 C", "distance_Å": 1.95, "stretching_constant_eV_per_Å2": 9.3}, {"to": "1 C", "distance_Å": 1.98, "stretching_constant_eV_per_Å2": 8.9}], "Si's_neighbours_in_the_pure_crystal": [{"to": "4 C", "distance_Å": 1.89, "stretching_constant_eV_per_Å2": 10.0}], "principal_stiffnesses_against_moving_that_atom_alone_eV_per_Å2": {"Mn": [18.0, 20.0, 20.0], "Si in the pure crystal": [26.3, 26.3, 26.3]}}, "HSE06": {"mean_conductivity_at_300_K_W_per_m_K": {"pure": 517, "1e17 per cm³": 484, "1e18 per cm³": 407, "1e19 per cm³": 249, "1e20 per cm³": 82.8, "1e21 per cm³": 14.6}, "defects_per_cm3_that_lower_it_by": {"a tenth": 2.3e+17, "half": 8.9e+18}, "with_1e20_defects_per_cm3": {"fall_at_300_K_percent": 84, "added_thermal_resistivity_at_300_K_m_K_per_kW": 10, "conductivity_at_300_K_with_part_of_the_scattering_W_per_m_K": {"the change of mass alone": 320, "the change of the bonds alone": 98.7}, "other_conductivities_W_per_m_K": {"at 200 K": {"pure": 986, "with_defects": 81.7}, "at 400 K": {"pure": 344, "with_defects": 76.8}, "at 600 K": {"pure": 207, "with_defects": 64.0}, "with boundaries that limit free paths to 20 nm, at 300 K": {"pure": 39.1, "with_defects": 28.0}, "with boundaries that limit free paths to 100 nm, at 300 K": {"pure": 121, "with_defects": 54.6}, "with boundaries that limit free paths to 1000 nm, at 300 K": {"pure": 305, "with_defects": 73.1}}, "below_which_half_of_the_heat_is_carried_by_relaxation_times_at_300_K": {"frequency_THz": {"pure": 5.8}, "free_path_nm": {"pure": 510}}, "mean_scattering_rates_of_phonons_at_300_K_per_ns": {"2 THz": {"by_their_mass_alone": 0.065, "in_the_pure_crystal": 1.9}, "3 THz": {"by_their_mass_alone": 0.39, "in_the_pure_crystal": 8.5}, "4 THz": {"by_their_mass_alone": 1.6, "in_the_pure_crystal": 7.4}, "6 THz": {"by_their_mass_alone": 19, "in_the_pure_crystal": 22}, "8 THz": {"by_their_mass_alone": 92, "in_the_pure_crystal": 28}, "12 THz": {"by_their_mass_alone": 40}}}, "lowest_resonance": {"frequency_THz": 2.0}, "the_guest's_neighbours": [{"to": "3 C", "distance_Å": 1.97, "stretching_constant_eV_per_Å2": 7.9}, {"to": "1 C", "distance_Å": 1.97, "stretching_constant_eV_per_Å2": 9.7}], "Si's_neighbours_in_the_pure_crystal": [{"to": "4 C", "distance_Å": 1.88, "stretching_constant_eV_per_Å2": 10.5}], "principal_stiffnesses_against_moving_that_atom_alone_eV_per_Å2": {"Mn": [17.9, 18.6, 18.6], "Si in the pure crystal": [27.0, 27.0, 27.0]}}, "PBEsol": {"no_result": "Set in the endless crystal, the defect's force constants in PBEsol leave one distortion unstable, though the supercell showed no clear instability. So it lies too near an instability for harmonic scattering rates."}}, "structure": {"host": {"cell_in_Å": {"r²SCAN": {"a": 4.354}, "HSE06": {"a": 4.344}, "PBEsol": {"a": 4.358}}, "sites_in_r²SCAN": [["Si", "4a", 0.0, 0.0, 0.0], ["C", "4c", 0.25, 0.25, 0.25]], "starting_structure": "a measured one from the Crystallography Open Database"}, "the_guest's_place_in_r²SCAN_as_fractions_of_the_cell": [0.998, 0.998, 0.002], "nearby_atoms_in_r²SCAN_in_Å_from_the_guest_with_x_along_a_and_y_in_the_plane_of_a_and_b": [["Mn", 0.0, 0.0, 0.0], ["C", 1.14, 1.14, 1.09], ["C", -1.09, 1.14, -1.14], ["C", 1.14, -1.09, -1.14], ["C", -1.14, -1.14, 1.14], ["Si", -2.18, -2.18, 0.0], ["Si", -2.17, 0.0, -2.19], ["Si", 2.19, 0.0, 2.17], ["Si", 0.0, -2.18, 2.18], ["Si", 2.19, -2.17, 0.0], ["Si", 0.0, -2.17, -2.19], ["Si", -2.17, 2.19, 0.0], ["Si", -2.18, 0.0, 2.18], ["Si", 0.0, 2.19, 2.17], ["Si", 2.2, 2.2, -0.03], ["Si", 0.03, 2.2, -2.2], ["Si", 2.2, 0.03, -2.2]]}, "notes": {"on all the methods": ["These values are for this defect alone, spread at random, with no clusters or precipitates. The higher concentrations may be far more than the crystal can dissolve.", "Scattering by the defect's spin, or by its hopping between equivalent distortions, is left out.", "Spin–orbit coupling is left out.", "In r²SCAN, the added resistivity at 1e20 per cm³ changes by 3.1% without the finest mesh of wavevectors, by relaxation times, and by 1.8% if the second neighbours' own force constants come from the strain alone.", "The pure crystal's own force constants and scattering rates were calculated once beforehand, in 93 core-hours, which the runs below leave out."], "on r²SCAN": ["An atom beside the defect is held so loosely that it would move by 0.17 Å (root mean square) along its softest direction at 300 K, against 0.04 Å in the pure crystal. Harmonic force constants describe that poorly, so these values are rough.", "Its highest filled level lies only 0.37 eV below the lowest empty one of that spin. The force constants are sensitive to that gap, and phonons may also scatter by exciting the electrons, which is left out."], "on HSE06": ["One distortion of the atoms around the defect is nearly unstable, with 4.5% of its stiffness in the pure crystal. Small errors in the force constants then matter much, so these values are rough."]}, "run_times": ["r²SCAN relaxation in VASP, 2 runs (64 to 216 atoms): 898 to 4,866 s each on 32 vCPUs (AMD EPYC).", "r²SCAN relaxation in VASP (64 atoms): 310 s on 16 vCPUs (Intel Xeon).", "r²SCAN force constants in VASP (64 atoms): 1,965 s on 16 vCPUs (AMD EPYC).", "the change in the force constants, and the supercell's stability, 4 runs: 1 to 4 s each on 4 vCPUs (AMD EPYC).", "r²SCAN force constants in VASP, 3 runs (216 atoms): 2,564 to 4,262 s each on 32 vCPUs (AMD EPYC, Intel Xeon).", "the T-matrix, and the Boltzmann equation in phono3py, 2 runs: 310 to 338 s each on 16 vCPUs (Intel Xeon).", "the scattering's phase shifts, for any resonances, 2 runs: 71 to 89 s each on 16 vCPUs (AMD EPYC).", "HSE06 relaxation in VASP (64 atoms): 563 s on 16 vCPUs (AMD EPYC).", "HSE06 single point, with the orbitals' phases, in VASP (64 atoms): 231 s on 16 vCPUs (AMD EPYC).", "HSE06 force constants in VASP (64 atoms): 4,853 s on 16 vCPUs (AMD EPYC).", "PBEsol relaxation in VASP (64 atoms): 140 s on 16 vCPUs (AMD EPYC).", "PBEsol force constants in VASP (64 atoms): 604 s on 16 vCPUs (Intel Xeon).", "the T-matrix, and the Boltzmann equation in phono3py, with no result: 45 s on 16 vCPUs (AMD EPYC)."]}